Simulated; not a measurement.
{"formula": "Gd3ONSe2", "space_group": "C2/m", "property": "surface energy and band edges", "of": {"face": "(0 0 1)", "termination": "Se, with Gd at 1.96 Å beneath it as cut"}, "method": {"name": "r²SCAN on a slab", "program": "dft"}, "notes": ["The cut isn't flat, but goes round some atoms.", "The cut breaks 19.4 Gd–Se (3.04 to 3.26 Å) bonds per nm², for the two new faces together.", "The slab is bare and stoichiometric. A learned potential (PET-OMat, with Tb for Gd) chose its cut and starting positions, from which r²SCAN relaxed it, with its middle held.", "The remaining notes are on the crystal's structure and ground state.", "The gap in r²SCAN is typically 20 to 30% too narrow, by our tests.", "r²SCAN can choose the wrong magnetic order, or give one to a crystal that really has none."], "caution": "Some of these results are doubtful; see the notes after them.", "structure": {"cell": {"a": 15.625, "b": 3.953, "c": 9.8, "beta": 97.49}, "sites": [["Gd", "4i", 0.0448, 0, 0.2611], ["Gd", "4i", 0.1963, 0, 0.6745], ["Gd", "4i", 0.3912, 0, 0.054], ["O", "4i", 0.4647, 0, 0.8608], ["N", "4i", 0.0972, 0, 0.8115], ["Se", "4i", 0.2124, 0, 0.1504], ["Se", "4i", 0.3714, 0, 0.5267]], "relaxed_in": "r²SCAN", "starting_structure": "a calculated one from the Materials Project", "slab": {"atoms": 56, "thickness_A": 38.9, "surface_cell": {"a": 3.95, "b": 8.06, "gamma": 104.2}}}, "values": {"surface_energy_J_per_m2": null, "ionisation_energy_eV": null, "electron_affinity_eV": null}, "ground_state": {"method": "r²SCAN", "program": "dft", "energy_above_hull_meV_per_atom": 1, "magnetic_order": "antiferromagnetic", "kind_of_order_is_decided_in_this_method": false}, "notes_on_the_results": {"notes": ["More than 3.5 Å below the face, neighbouring atoms move 0.5 Å against each other as the slab relaxes, so it may no longer be a piece of this crystal. So its figures are unreliable, and none is given as a value.", "The remaining notes are on the crystal's structure and ground state.", "The magnetic order is undecided, since the lowest states are too close to rank with confidence."], "on_the_method": {"known_error": "None applies, since it gives no value."}}, "run_times": {"this_property": ["The learned potential PET-OMat, first guess at the structure, which DFT may not use (28 atoms): 8 s on 4 vCPUs (Intel Xeon).", "The learned potential PET-OMat, screening and relaxations of candidate slabs, 4 runs: from 57 s (at most 96 atoms, 1 face) to 4.2 min (at most 96 atoms, 11 faces) on 16 vCPUs, summing to 9.6 min.", "r²SCAN relaxation in a fixed cell, 6 runs (spin-polarised, cell with vacuum): from 66 s (28 atoms, 10 k-points, 7 steps) to 3.4 min (56 atoms, 10 k-points, 7 steps) on 16 vCPUs (AMD EPYC), summing to 11 min.", "r²SCAN single point, 11 runs (spin-polarised): from 20 s (28 atoms, 24 k-points) to 3.2 min (56 atoms, 18 k-points, cell with vacuum) on 16 vCPUs, summing to 13 min.", "r²SCAN single point with band energies, 4 runs (spin-polarised): from 17 s (28 atoms, 20 k-points, bands at 1 k-point) to 6.4 min (56 atoms, 18 k-points, bands at 32 k-points, cell with vacuum) on 16 vCPUs (AMD EPYC), summing to 15 min.", "HSE06 single point with band energies (28 atoms, 20 k-points, bands at 3 k-points, spin-polarised): 1.7 min on 32 vCPUs (AMD EPYC).", "HSE06 single point, 2 runs (56 atoms, 4 k-points, spin-polarised, cell with vacuum): 9.1 to 11 min each on 16 vCPUs (AMD EPYC).", "Together these used 19 vCPU-hours.", "These runs were for 3 cuts of its faces together."]}}